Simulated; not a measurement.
{"material": "amorphous Al₀.₈Ca₀.₂O₁.₄ on GaN", "family": "amorphous insulators on GaN and silicon carbide", "design": {"channel": "GaN", "host": "Al", "guest": "Ca", "share": 0.2, "nitrogen": 0}, "what": "one periodic stack of amorphous Al₀.₈Ca₀.₂O₁.₄ and GaN(0001), with two interfaces", "formula": "Al44Ca11Ga120H18N120O86", "method": "Quenched from the melt with the learned potential PET-MAD, and partly relaxed in r²SCAN with the channel's inner planes held. The barriers use this stack's line-up, HSE06 edges for the channel, and dielectric-dependent PBE0 edges for the vibrating glass. The channel is two mirrored halves, whose backs are capped with hydrogen and face each other across a gap.", "check_against_measurements": {"summary": "Barriers for holes were compared with 18 photoemission values from three groups, mostly of simple oxides on GaN. A change of insulator within one group's values was 0.63 eV off, against 1.03 eV for predicting no change, but among the metal oxides alone it was hardly better than predicting no change. Barriers for electrons failed the same check (1.6 eV off, no better than no change), and oxynitrides, the interface's own dipole and the other properties are unchecked.", "properties": {"barrier for holes": {"bar": "missed, with an error in a change of 0.63 eV, where 0.5 was allowed and predicting no change gives 1.03", "least_change_taken_as_resolved": "0.65 eV"}}, "failed": {"barrier for electrons": "an error in a change of 1.63 eV, against a bar of 0.50 and 1.60 for predicting no change"}}, "known_limit": "Against 12 measured cases on GaN and SiC, ten of this method's conduction edges were within about 0.8 eV, as often high as low. MgO's was about 3 eV too low, and that of an oxide of Al and Ti 1.5 eV too high. So a change in the barrier for electrons between insulators was no better than predicting none.", "caveats": ["By our own rule, a cell is partly crystallised if its cations' strongest Bragg peak is over half a perfect crystal's. Glassy ones have 0.15 to 0.4 of it, and some lie between.", "The hybrid's gaps of these glasses can miss those of real films by about 2 eV either way. Silica's is 9.9 eV against a measured 8.9 (Afanas'ev and Stesmans, 2000), and MgO's barriers on GaN are 2.3 eV for holes and 0.1 for electrons, against a measured 1.2 and 2.8 (Supardan and colleagues, 2019)."], "against_photoemission": "This very pair wasn't compared. In the check's Al₂O₃ on GaN, the insulator's conduction edge over the channel's valence edge is 0.13 eV above the median of 3 series of measurements (whose values span 0.8 eV), and the barrier for holes is within 0.1 eV of the median of 2 series of measurements (whose values span 0.8 eV). This design may miss by another amount.", "quench_ps": 14.1, "partly_crystallised": false, "strongest_bragg_peak_of_the_cations": 0.176, "barriers_ev": {"electrons": 1.883, "holes": 1.949}, "r2scan_gap_at_one_k_point_ev": 2.219, "largest_force_left_ev_angstrom": 0.05, "structure_from_learned_potential": {"lattice_angstrom": [[9.567, 5.524, 0.0], [-9.567, 5.524, 0.0], [0.0, 0.0, 48.062]], "sites_fractional": [["Ga", 0.0063, 0.5048, 0.5841], ["Ga", 0.1687, 0.8333, 0.5821], ["Ga", 0.0014, 0.9968, 0.5848], ["Ga", 0.1624, 0.3309, 0.584], ["Ga", 0.3331, 0.6692, 0.5822], ["Ga", 0.332, 0.1683, 0.5822], ["Ga", 0.5028, 0.5004, 0.5819], ["Ga", 0.6616, 0.8315, 0.5833], ["Ga", 0.5046, 0.0006, 0.5822], ["Ga", 0.6649, 0.332, 0.5819], ["Ga", 0.8358, 0.6724, 0.5853], ["Ga", 0.8326, 0.1713, 0.5846], ["N", 0.1672, 0.6674, 0.5685], ["N", 0.337, 0.0033, 0.5708], ["N", 0.1635, 0.1655, 0.5702], ["N", 0.3319, 0.4975, 0.5717], ["N", 0.5005, 0.8339, 0.5685], ["N", 0.4991, 0.333, 0.5689], ["N", 0.6693, 0.6682, 0.57], ["N", 0.8338, 0.0015, 0.5731], ["N", 0.6694, 0.1689, 0.5691], ["N", 0.8347, 0.5032, 0.5726], ["N", 0.9997, 0.8335, 0.5699], ["N", 0.9993, 0.3335, 0.5702], ["Ga", 0.1666, 0.6665, 0.529], ["Ga", 0.334, 0.0003, 0.5297], ["Ga", 0.1657, 0.1664, 0.5297], ["Ga", 0.3327, 0.4995, 0.53], ["Ga", 0.5002, 0.8334, 0.5289], ["Ga", 0.4999, 0.3332, 0.5289], ["Ga", 0.6678, 0.6673, 0.5296], ["Ga", 0.8336, 0.0005, 0.5307], ["Ga", 0.6674, 0.1668, 0.5291], ["Ga", 0.8343, 0.5014, 0.5305], ["Ga", 0.9995, 0.8332, 0.5297], ["Ga", 0.9997, 0.3333, 0.5299], ["N", 0.0, 0.5, 0.5164], ["N", 0.1667, 0.8333, 0.5164], ["N", 0.0, 0.0, 0.5164], ["N", 0.1667, 0.3333, 0.5164], ["N", 0.3333, 0.6667, 0.5164], ["N", 0.3333, 0.1667, 0.5164], ["N", 0.5, 0.5, 0.5164], ["N", 0.6667, 0.8333, 0.5164], ["N", 0.5, 0.0, 0.5164], ["N", 0.6667, 0.3333, 0.5164], ["N", 0.8333, 0.6667, 0.5164], ["N", 0.8333, 0.1667, 0.5164], ["Ga", 0.0, 0.5, 0.4757], ["Ga", 0.1667, 0.8333, 0.4757], ["Ga", 0.0, 0.0, 0.4757], ["Ga", 0.1667, 0.3333, 0.4757], ["Ga", 0.3333, 0.6667, 0.4757], ["Ga", 0.3333, 0.1667, 0.4757], ["Ga", 0.5, 0.5, 0.4757], ["Ga", 0.6667, 0.8333, 0.4757], ["Ga", 0.5, 0.0, 0.4757], ["Ga", 0.6667, 0.3333, 0.4757], ["Ga", 0.8333, 0.6667, 0.4757], ["Ga", 0.8333, 0.1667, 0.4757], ["N", 0.1667, 0.6667, 0.4624], ["N", 0.3333, 1.0, 0.4624], ["N", 0.1667, 0.1667, 0.4624], ["N", 0.3333, 0.5, 0.4624], ["N", 0.5, 0.8333, 0.4624], ["N", 0.5, 0.3333, 0.4624], ["N", 0.6667, 0.6667, 0.4624], ["N", 0.8333, 1.0, 0.4624], ["N", 0.6667, 0.1667, 0.4624], ["N", 0.8333, 0.5, 0.4624], ["N", 0.0, 0.8333, 0.4624], ["N", 1.0, 0.3333, 0.4624], ["Ga", 0.1667, 0.6667, 0.4217], ["Ga", 0.3333, 1.0, 0.4217], ["Ga", 0.1667, 0.1667, 0.4217], ["Ga", 0.3333, 0.5, 0.4217], ["Ga", 0.5, 0.8333, 0.4217], ["Ga", 0.5, 0.3333, 0.4217], ["Ga", 0.6667, 0.6667, 0.4217], ["Ga", 0.8333, 1.0, 0.4217], ["Ga", 0.6667, 0.1667, 0.4217], ["Ga", 0.8333, 0.5, 0.4217], ["Ga", 0.0, 0.8333, 0.4217], ["Ga", 1.0, 0.3333, 0.4217], ["N", 0.0, 0.5, 0.4083], ["N", 0.1667, 0.8333, 0.4083], ["N", 0.0, 0.0, 0.4083], ["N", 0.1667, 0.3333, 0.4083], ["N", 0.3333, 0.6667, 0.4083], ["N", 0.3333, 0.1667, 0.4083], ["N", 0.5, 0.5, 0.4083], ["N", 0.6667, 0.8333, 0.4083], ["N", 0.5, 0.0, 0.4083], ["N", 0.6667, 0.3333, 0.4083], ["N", 0.8333, 0.6667, 0.4083], ["N", 0.8333, 0.1667, 0.4083], ["Ga", 0.0, 0.5, 0.3676], ["Ga", 0.1667, 0.8333, 0.3676], ["Ga", 0.0, 0.0, 0.3676], ["Ga", 0.1667, 0.3333, 0.3676], ["Ga", 0.3333, 0.6667, 0.3676], ["Ga", 0.3333, 0.1667, 0.3676], ["Ga", 0.5, 0.5, 0.3676], ["Ga", 0.6667, 0.8333, 0.3676], ["Ga", 0.5, 0.0, 0.3676], ["Ga", 0.6667, 0.3333, 0.3676], ["Ga", 0.8333, 0.6667, 0.3676], ["Ga", 0.8333, 0.1667, 0.3676], ["N", 0.1667, 0.6667, 0.3543], ["N", 0.3333, 1.0, 0.3543], ["N", 0.1667, 0.1667, 0.3543], ["N", 0.3333, 0.5, 0.3543], ["N", 0.5, 0.8333, 0.3543], ["N", 0.5, 0.3333, 0.3543], ["N", 0.6667, 0.6667, 0.3543], ["N", 0.8333, 1.0, 0.3543], ["N", 0.6667, 0.1667, 0.3543], ["N", 0.8333, 0.5, 0.3543], ["N", 0.0, 0.8333, 0.3543], ["N", 1.0, 0.3333, 0.3543], ["H", 0.3333, 1.0, 0.3331], ["H", 0.1667, 0.1667, 0.3331], ["H", 0.3333, 0.5, 0.3331], ["H", 0.5, 0.8333, 0.3331], ["H", 0.6667, 0.6667, 0.3331], ["H", 0.6667, 0.1667, 0.3331], ["H", 0.8333, 0.5, 0.3331], ["H", 0.0, 0.8333, 0.3331], ["H", 1.0, 0.3333, 0.3331], ["Ga", 0.9946, 0.4983, 0.9981], ["Ga", 0.1681, 0.8345, 0.9994], ["Ga", 0.0024, 0.0057, 0.0008], ["Ga", 0.1641, 0.3358, 0.0001], ["Ga", 0.3383, 0.6744, 0.9966], ["Ga", 0.333, 0.1654, 0.9994], ["Ga", 0.5061, 0.5088, 0.0001], ["Ga", 0.6746, 0.8375, 0.0029], ["Ga", 0.5064, 0.0019, 0.0004], ["Ga", 0.6644, 0.3317, 0.0018], ["Ga", 0.8361, 0.6653, 0.0021], ["Ga", 0.8351, 0.1676, 0.9986], ["N", 0.1662, 0.6654, 0.0114], ["N", 0.3369, 0.0011, 0.013], ["N", 0.1709, 0.1714, 0.0138], ["N", 0.3346, 0.5053, 0.0115], ["N", 0.5037, 0.8334, 0.0134], ["N", 0.4965, 0.3352, 0.0128], ["N", 0.6709, 0.6688, 0.0149], ["N", 0.8383, 0.0061, 0.0145], ["N", 0.671, 0.1681, 0.0138], ["N", 0.8327, 0.4985, 0.0146], ["N", 0.0011, 0.8362, 0.0132], ["N", 0.9976, 0.3354, 0.0128], ["Ga", 0.1666, 0.6659, 0.0528], ["Ga", 0.3339, 0.0002, 0.0537], ["Ga", 0.1677, 0.1676, 0.054], ["Ga", 0.3334, 0.5013, 0.053], ["Ga", 0.4995, 0.8326, 0.0539], ["Ga", 0.499, 0.3334, 0.0538], ["Ga", 0.6671, 0.6665, 0.0548], ["Ga", 0.8346, 0.0017, 0.0546], ["Ga", 0.6679, 0.1665, 0.0541], ["Ga", 0.8339, 0.4996, 0.0545], ["Ga", 0.0005, 0.834, 0.0539], ["Ga", 0.9992, 0.3336, 0.0535], ["N", 0.0, 0.5, 0.0674], ["N", 0.1667, 0.8333, 0.0674], ["N", 0.0, 0.0, 0.0674], ["N", 0.1667, 0.3333, 0.0674], ["N", 0.3333, 0.6667, 0.0674], ["N", 0.3333, 0.1667, 0.0674], ["N", 0.5, 0.5, 0.0674], ["N", 0.6667, 0.8333, 0.0674], ["N", 0.5, 0.0, 0.0674], ["N", 0.6667, 0.3333, 0.0674], ["N", 0.8333, 0.6667, 0.0674], ["N", 0.8333, 0.1667, 0.0674], ["Ga", 0.0, 0.5, 0.1081], ["Ga", 0.1667, 0.8333, 0.1081], ["Ga", 0.0, 0.0, 0.1081], ["Ga", 0.1667, 0.3333, 0.1081], ["Ga", 0.3333, 0.6667, 0.1081], ["Ga", 0.3333, 0.1667, 0.1081], ["Ga", 0.5, 0.5, 0.1081], ["Ga", 0.6667, 0.8333, 0.1081], ["Ga", 0.5, 0.0, 0.1081], ["Ga", 0.6667, 0.3333, 0.1081], ["Ga", 0.8333, 0.6667, 0.1081], ["Ga", 0.8333, 0.1667, 0.1081], ["N", 0.1667, 0.6667, 0.1214], ["N", 0.3333, 1.0, 0.1214], ["N", 0.1667, 0.1667, 0.1214], ["N", 0.3333, 0.5, 0.1214], ["N", 0.5, 0.8333, 0.1214], ["N", 0.5, 0.3333, 0.1214], ["N", 0.6667, 0.6667, 0.1214], ["N", 0.8333, 1.0, 0.1214], ["N", 0.6667, 0.1667, 0.1214], ["N", 0.8333, 0.5, 0.1214], ["N", 0.0, 0.8333, 0.1214], ["N", 1.0, 0.3333, 0.1214], ["Ga", 0.1667, 0.6667, 0.1621], ["Ga", 0.3333, 1.0, 0.1621], ["Ga", 0.1667, 0.1667, 0.1621], ["Ga", 0.3333, 0.5, 0.1621], ["Ga", 0.5, 0.8333, 0.1621], ["Ga", 0.5, 0.3333, 0.1621], ["Ga", 0.6667, 0.6667, 0.1621], ["Ga", 0.8333, 1.0, 0.1621], ["Ga", 0.6667, 0.1667, 0.1621], ["Ga", 0.8333, 0.5, 0.1621], ["Ga", 0.0, 0.8333, 0.1621], ["Ga", 1.0, 0.3333, 0.1621], ["N", 0.0, 0.5, 0.1754], ["N", 0.1667, 0.8333, 0.1754], ["N", 0.0, 0.0, 0.1754], ["N", 0.1667, 0.3333, 0.1754], ["N", 0.3333, 0.6667, 0.1754], ["N", 0.3333, 0.1667, 0.1754], ["N", 0.5, 0.5, 0.1754], ["N", 0.6667, 0.8333, 0.1754], ["N", 0.5, 0.0, 0.1754], ["N", 0.6667, 0.3333, 0.1754], ["N", 0.8333, 0.6667, 0.1754], ["N", 0.8333, 0.1667, 0.1754], ["Ga", 0.0, 0.5, 0.2162], ["Ga", 0.1667, 0.8333, 0.2162], ["Ga", 0.0, 0.0, 0.2162], ["Ga", 0.1667, 0.3333, 0.2162], ["Ga", 0.3333, 0.6667, 0.2162], ["Ga", 0.3333, 0.1667, 0.2162], ["Ga", 0.5, 0.5, 0.2162], ["Ga", 0.6667, 0.8333, 0.2162], ["Ga", 0.5, 0.0, 0.2162], ["Ga", 0.6667, 0.3333, 0.2162], ["Ga", 0.8333, 0.6667, 0.2162], ["Ga", 0.8333, 0.1667, 0.2162], ["N", 0.1667, 0.6667, 0.2295], ["N", 0.3333, 1.0, 0.2295], ["N", 0.1667, 0.1667, 0.2295], ["N", 0.3333, 0.5, 0.2295], ["N", 0.5, 0.8333, 0.2295], ["N", 0.5, 0.3333, 0.2295], ["N", 0.6667, 0.6667, 0.2295], ["N", 0.8333, 1.0, 0.2295], ["N", 0.6667, 0.1667, 0.2295], ["N", 0.8333, 0.5, 0.2295], ["N", 0.0, 0.8333, 0.2295], ["N", 1.0, 0.3333, 0.2295], ["H", 0.3333, 1.0, 0.2507], ["H", 0.1667, 0.1667, 0.2507], ["H", 0.3333, 0.5, 0.2507], ["H", 0.5, 0.8333, 0.2507], ["H", 0.6667, 0.6667, 0.2507], ["H", 0.6667, 0.1667, 0.2507], ["H", 0.8333, 0.5, 0.2507], ["H", 0.0, 0.8333, 0.2507], ["H", 1.0, 0.3333, 0.2507], ["Al", 0.6298, 0.0706, 0.7879], ["Al", 0.1171, 0.934, 0.7538], ["O", 0.0246, 0.449, 0.8988], ["O", 0.8227, 0.453, 0.8595], ["Al", 0.9192, 0.381, 0.7762], ["Al", 0.9454, 0.8733, 0.7036], ["O", 0.1935, 0.4332, 0.7121], ["O", 0.3525, 0.4305, 0.758], ["O", 0.9137, 0.5443, 0.7646], ["Al", 0.0975, 0.4862, 0.6905], ["O", 0.1491, 0.1518, 0.8638], ["Ca", 0.1876, 0.4666, 0.8088], ["O", 0.35, 0.8511, 0.6576], ["O", 0.6017, 0.5539, 0.8654], ["O", 0.583, 0.1488, 0.6692], ["O", 0.6006, 0.9022, 0.7963], ["Al", 0.5931, 0.4046, 0.8856], ["Al", 0.897, 0.5845, 0.6811], ["Ca", 0.0216, 0.1848, 0.7037], ["O", 0.7597, 0.2224, 0.7716], ["O", 0.6169, 0.2852, 0.6192], ["O", 0.3411, 0.7057, 0.6189], ["O", 0.5133, 0.8393, 0.8584], ["Al", 0.958, 0.5078, 0.8356], ["Al", 0.2757, 0.3012, 0.8842], ["O", 0.5602, 0.0048, 0.6188], ["Al", 0.3332, 0.8096, 0.7689], ["Al", 0.467, 0.8684, 0.94], ["O", 0.548, 0.9633, 0.7152], ["O", 0.8541, 0.1407, 0.9604], ["O", 0.3212, 0.7941, 0.8054], ["O", 0.1511, 0.8138, 0.6193], ["O", 0.7258, 0.8426, 0.9656], ["Al", 0.2152, 0.0561, 0.6916], ["Al", 0.6614, 0.1694, 0.6369], ["Ca", 0.5591, 0.6751, 0.7677], ["Ca", 0.1579, 0.8324, 0.8288], ["O", 0.3202, 0.1488, 0.9593], ["O", 0.191, 0.1888, 0.6729], ["Ca", 0.5118, 0.1637, 0.9346], ["O", 0.5283, 0.5478, 0.9617], ["Al", 0.0027, 0.3463, 0.6376], ["Al", 0.4077, 0.1175, 0.79], ["Ca", 0.6592, 0.4174, 0.754], ["Al", 0.6561, 0.8918, 0.7021], ["O", 0.3444, 0.9473, 0.8595], ["O", 0.193, 0.2556, 0.8013], ["O", 0.1075, 0.0333, 0.7219], ["O", 0.2919, 0.4695, 0.8752], ["Al", 0.2447, 0.4938, 0.746], ["O", 0.085, 0.4248, 0.7636], ["O", 0.0294, 0.6748, 0.6577], ["Al", 0.0247, 0.1812, 0.9431], ["Al", 0.4508, 0.1091, 0.8451], ["O", 0.9849, 0.3241, 0.6738], ["O", 0.1541, 0.2251, 0.9131], ["Al", 0.3152, 0.2785, 0.7751], ["Ca", 0.6453, 0.4434, 0.8257], ["O", 0.9178, 0.8904, 0.8754], ["O", 0.459, 0.0107, 0.7654], ["O", 0.7277, 0.4225, 0.9123], ["Al", 0.4705, 0.7993, 0.8227], ["O", 0.0877, 0.949, 0.9146], ["O", 0.3493, 0.6713, 0.7561], ["O", 0.1473, 0.3304, 0.9622], ["O", 0.8072, 0.6306, 0.9636], ["O", 0.035, 0.0384, 0.9626], ["Al", 0.4837, 0.0678, 0.729], ["Al", 0.6571, 0.664, 0.6357], ["O", 0.7613, 0.4239, 0.6741], ["O", 0.6166, 0.7855, 0.6204], ["O", 0.5408, 0.0111, 0.9632], ["O", 0.349, 0.7163, 0.9588], ["Al", 0.1953, 0.6927, 0.6421], ["O", 0.9403, 0.6404, 0.8201], ["O", 0.4307, 0.3359, 0.903], ["Al", 0.6911, 0.6828, 0.95], ["O", 0.9491, 0.3887, 0.8114], ["O", 0.0535, 0.5059, 0.6205], ["O", 0.6106, 0.8786, 0.9215], ["O", 0.5528, 0.2633, 0.8625], ["O", 0.2705, 0.0986, 0.7657], ["Ca", 0.3455, 0.3641, 0.9435], ["O", 0.615, 0.7371, 0.721], ["Al", 0.2351, 0.1965, 0.8311], ["O", 0.1217, 0.2889, 0.6234], ["O", 0.1323, 0.5749, 0.8464], ["Ca", 0.6868, 0.8136, 0.8824], ["Al", 0.4389, 0.5245, 0.8515], ["Al", 0.4923, 0.8371, 0.6374], ["Al", 0.6025, 0.3283, 0.6916], ["Al", 0.4719, 0.9727, 0.6803], ["O", 0.5426, 0.4944, 0.6198], ["O", 0.9582, 0.4977, 0.9601], ["O", 0.9014, 0.0553, 0.9162], ["O", 0.1926, 0.8061, 0.7507], ["O", 0.6563, 0.3306, 0.964], ["O", 0.4831, 0.3027, 0.7866], ["O", 0.8345, 0.7134, 0.6244], ["O", 0.4689, 0.3226, 0.6697], ["Al", 0.0288, 0.6646, 0.7384], ["Al", 0.0213, 0.8211, 0.6407], ["O", 0.3514, 0.0232, 0.7024], ["O", 0.9743, 0.6617, 0.9038], ["O", 0.843, 0.9617, 0.702], ["O", 0.4208, 0.9526, 0.9141], ["O", 0.2836, 0.6977, 0.8961], ["Al", 0.8954, 0.6811, 0.7883], ["Al", 0.497, 0.3268, 0.6347], ["O", 0.0307, 0.8563, 0.7857], ["O", 0.5766, 0.6276, 0.6679], ["O", 0.5886, 0.2418, 0.7242], ["O", 0.0689, 0.9167, 0.6741], ["Al", 0.178, 0.5414, 0.8796], ["Al", 0.1573, 0.995, 0.9483], ["Al", 0.1629, 0.1601, 0.6367], ["O", 0.3039, 0.087, 0.8219], ["O", 0.5425, 0.1172, 0.8133], ["Al", 0.3977, 0.8618, 0.8825], ["O", 0.7138, 0.6049, 0.7857], ["O", 0.4377, 0.6207, 0.8221], ["O", 0.9685, 0.7842, 0.7336], ["O", 0.3279, 0.2076, 0.6204], ["Al", 0.8919, 0.4877, 0.8928], ["O", 0.3774, 0.3488, 0.844], ["O", 0.7584, 0.7238, 0.9167], ["Al", 0.796, 0.4758, 0.949], ["Al", 0.93, 0.7902, 0.9032], ["Ca", 0.3509, 0.4555, 0.6755], ["O", 0.5914, 0.8997, 0.6689], ["Al", 0.6556, 0.6319, 0.6997], ["O", 0.1584, 0.8492, 0.9616], ["Al", 0.0338, 0.0523, 0.8933], ["Ca", 0.1421, 0.6649, 0.9344], ["O", 0.2178, 0.5719, 0.6649], ["O", 0.8335, 0.2197, 0.6231], ["Al", 0.7627, 0.9797, 0.9409], ["O", 0.604, 0.4726, 0.7143], ["O", 0.8317, 0.7018, 0.6887], ["O", 0.0419, 0.9937, 0.623], ["O", 0.0116, 0.5668, 0.7083]]}, "structure_after_r2scan": {"lattice_angstrom": [[9.567, 5.524, 0.0], [-9.567, 5.524, 0.0], [0.0, 0.0, 48.062]], "sites_fractional": [["Ga", 0.0067, 0.5026, 0.5844], ["Ga", 0.1682, 0.8309, 0.5827], ["Ga", 0.0019, 0.9949, 0.5852], ["Ga", 0.1622, 0.3284, 0.5843], ["Ga", 0.3329, 0.6672, 0.5826], ["Ga", 0.3322, 0.1668, 0.5823], ["Ga", 0.503, 0.4986, 0.5822], ["Ga", 0.6615, 0.8297, 0.5837], ["Ga", 0.5047, 0.9987, 0.5826], ["Ga", 0.665, 0.3301, 0.5823], ["Ga", 0.8355, 0.6706, 0.5855], ["Ga", 0.8325, 0.1693, 0.5848], ["N", 0.1672, 0.6656, 0.5688], ["N", 0.3368, 0.0013, 0.5711], ["N", 0.1637, 0.1638, 0.5703], ["N", 0.332, 0.4956, 0.5718], ["N", 0.5005, 0.8322, 0.5687], ["N", 0.4996, 0.3315, 0.5691], ["N", 0.6693, 0.6667, 0.5701], ["N", 0.834, 0.9998, 0.5733], ["N", 0.6694, 0.1671, 0.5693], ["N", 0.8349, 0.5015, 0.5728], ["N", 0.9997, 0.8316, 0.5701], ["N", 0.9994, 0.3315, 0.5704], ["Ga", 0.1665, 0.6664, 0.5292], ["Ga", 0.334, 0.0, 0.5299], ["Ga", 0.1657, 0.1662, 0.5298], ["Ga", 0.3327, 0.4992, 0.5302], ["Ga", 0.5002, 0.8332, 0.5291], ["Ga", 0.4999, 0.333, 0.5291], ["Ga", 0.6678, 0.6672, 0.5298], ["Ga", 0.8337, 0.0003, 0.5309], ["Ga", 0.6674, 0.1666, 0.5293], ["Ga", 0.8343, 0.5012, 0.5307], ["Ga", 0.9995, 0.833, 0.5299], ["Ga", 0.9998, 0.3331, 0.53], ["N", 0.0, 0.5, 0.5164], ["N", 0.1667, 0.8333, 0.5164], ["N", 0.0, 0.0, 0.5164], ["N", 0.1667, 0.3333, 0.5164], ["N", 0.3333, 0.6667, 0.5164], ["N", 0.3333, 0.1667, 0.5164], ["N", 0.5, 0.5, 0.5164], ["N", 0.6667, 0.8333, 0.5164], ["N", 0.5, 0.0, 0.5164], ["N", 0.6667, 0.3333, 0.5164], ["N", 0.8333, 0.6667, 0.5164], ["N", 0.8333, 0.1667, 0.5164], ["Ga", 0.0, 0.5, 0.4757], ["Ga", 0.1667, 0.8333, 0.4757], ["Ga", 0.0, 0.0, 0.4757], ["Ga", 0.1667, 0.3333, 0.4757], ["Ga", 0.3333, 0.6667, 0.4757], ["Ga", 0.3333, 0.1667, 0.4757], ["Ga", 0.5, 0.5, 0.4757], ["Ga", 0.6667, 0.8333, 0.4757], ["Ga", 0.5, 0.0, 0.4757], ["Ga", 0.6667, 0.3333, 0.4757], ["Ga", 0.8333, 0.6667, 0.4757], ["Ga", 0.8333, 0.1667, 0.4757], ["N", 0.1667, 0.6667, 0.4624], ["N", 0.3333, 1.0, 0.4624], ["N", 0.1667, 0.1667, 0.4624], ["N", 0.3333, 0.5, 0.4624], ["N", 0.5, 0.8333, 0.4624], ["N", 0.5, 0.3333, 0.4624], ["N", 0.6667, 0.6667, 0.4624], ["N", 0.8333, 1.0, 0.4624], ["N", 0.6667, 0.1667, 0.4624], ["N", 0.8333, 0.5, 0.4624], ["N", 0.0, 0.8333, 0.4624], ["N", 1.0, 0.3333, 0.4624], ["Ga", 0.1667, 0.6667, 0.4217], ["Ga", 0.3333, 1.0, 0.4217], ["Ga", 0.1667, 0.1667, 0.4217], ["Ga", 0.3333, 0.5, 0.4217], ["Ga", 0.5, 0.8333, 0.4217], ["Ga", 0.5, 0.3333, 0.4217], ["Ga", 0.6667, 0.6667, 0.4217], ["Ga", 0.8333, 1.0, 0.4217], ["Ga", 0.6667, 0.1667, 0.4217], ["Ga", 0.8333, 0.5, 0.4217], ["Ga", 0.0, 0.8333, 0.4217], ["Ga", 1.0, 0.3333, 0.4217], ["N", 0.0, 0.5, 0.4083], ["N", 0.1667, 0.8333, 0.4083], ["N", 0.0, 0.0, 0.4083], ["N", 0.1667, 0.3333, 0.4083], ["N", 0.3333, 0.6667, 0.4083], ["N", 0.3333, 0.1667, 0.4083], ["N", 0.5, 0.5, 0.4083], ["N", 0.6667, 0.8333, 0.4083], ["N", 0.5, 0.0, 0.4083], ["N", 0.6667, 0.3333, 0.4083], ["N", 0.8333, 0.6667, 0.4083], ["N", 0.8333, 0.1667, 0.4083], ["Ga", 0.0, 0.5, 0.3676], ["Ga", 0.1667, 0.8333, 0.3676], ["Ga", 0.0, 0.0, 0.3676], ["Ga", 0.1667, 0.3333, 0.3676], ["Ga", 0.3333, 0.6667, 0.3676], ["Ga", 0.3333, 0.1667, 0.3676], ["Ga", 0.5, 0.5, 0.3676], ["Ga", 0.6667, 0.8333, 0.3676], ["Ga", 0.5, 0.0, 0.3676], ["Ga", 0.6667, 0.3333, 0.3676], ["Ga", 0.8333, 0.6667, 0.3676], ["Ga", 0.8333, 0.1667, 0.3676], ["N", 0.1667, 0.6667, 0.3543], ["N", 0.3333, 1.0, 0.3543], ["N", 0.1667, 0.1667, 0.3543], ["N", 0.3333, 0.5, 0.3543], ["N", 0.5, 0.8333, 0.3543], ["N", 0.5, 0.3333, 0.3543], ["N", 0.6667, 0.6667, 0.3543], ["N", 0.8333, 1.0, 0.3543], ["N", 0.6667, 0.1667, 0.3543], ["N", 0.8333, 0.5, 0.3543], ["N", 0.0, 0.8333, 0.3543], ["N", 1.0, 0.3333, 0.3543], ["H", 0.3333, 1.0, 0.3331], ["H", 0.1667, 0.1667, 0.3331], ["H", 0.3333, 0.5, 0.3331], ["H", 0.5, 0.8333, 0.3331], ["H", 0.6667, 0.6667, 0.3331], ["H", 0.6667, 0.1667, 0.3331], ["H", 0.8333, 0.5, 0.3331], ["H", 0.0, 0.8333, 0.3331], ["H", 1.0, 0.3333, 0.3331], ["Ga", 0.9918, 0.4974, 0.9983], ["Ga", 0.1659, 0.8338, 0.9996], ["Ga", 0.0002, 0.0047, 0.001], ["Ga", 0.1617, 0.3348, 0.0002], ["Ga", 0.3356, 0.6739, 0.997], ["Ga", 0.3305, 0.1641, 0.9993], ["Ga", 0.5033, 0.5078, 0.0002], ["Ga", 0.6724, 0.8369, 0.0029], ["Ga", 0.505, 0.0016, 0.0004], ["Ga", 0.6619, 0.3307, 0.002], ["Ga", 0.8335, 0.6645, 0.002], ["Ga", 0.8332, 0.1668, 0.9988], ["N", 0.1638, 0.6647, 0.0116], ["N", 0.3354, 0.0005, 0.0129], ["N", 0.1689, 0.1704, 0.0138], ["N", 0.3323, 0.5046, 0.0117], ["N", 0.502, 0.833, 0.0135], ["N", 0.4942, 0.3343, 0.0128], ["N", 0.6688, 0.6683, 0.0148], ["N", 0.8364, 0.0052, 0.0146], ["N", 0.6696, 0.1678, 0.0139], ["N", 0.8303, 0.4981, 0.0146], ["N", 0.9989, 0.8352, 0.0133], ["N", 0.9957, 0.3348, 0.0129], ["Ga", 0.1662, 0.6658, 0.0529], ["Ga", 0.3337, 0.0003, 0.0537], ["Ga", 0.1676, 0.1676, 0.054], ["Ga", 0.333, 0.5011, 0.053], ["Ga", 0.4994, 0.8327, 0.0539], ["Ga", 0.4985, 0.3332, 0.0538], ["Ga", 0.6669, 0.6665, 0.0548], ["Ga", 0.8343, 0.0015, 0.0546], ["Ga", 0.6677, 0.1665, 0.0541], ["Ga", 0.8336, 0.4997, 0.0545], ["Ga", 0.0, 0.8338, 0.0539], ["Ga", 0.9988, 0.3335, 0.0535], ["N", 0.0, 0.5, 0.0674], ["N", 0.1667, 0.8333, 0.0674], ["N", 0.0, 0.0, 0.0674], ["N", 0.1667, 0.3333, 0.0674], ["N", 0.3333, 0.6667, 0.0674], ["N", 0.3333, 0.1667, 0.0674], ["N", 0.5, 0.5, 0.0674], ["N", 0.6667, 0.8333, 0.0674], ["N", 0.5, 0.0, 0.0674], ["N", 0.6667, 0.3333, 0.0674], ["N", 0.8333, 0.6667, 0.0674], ["N", 0.8333, 0.1667, 0.0674], ["Ga", 0.0, 0.5, 0.1081], ["Ga", 0.1667, 0.8333, 0.1081], ["Ga", 0.0, 0.0, 0.1081], ["Ga", 0.1667, 0.3333, 0.1081], ["Ga", 0.3333, 0.6667, 0.1081], ["Ga", 0.3333, 0.1667, 0.1081], ["Ga", 0.5, 0.5, 0.1081], ["Ga", 0.6667, 0.8333, 0.1081], ["Ga", 0.5, 0.0, 0.1081], ["Ga", 0.6667, 0.3333, 0.1081], ["Ga", 0.8333, 0.6667, 0.1081], ["Ga", 0.8333, 0.1667, 0.1081], ["N", 0.1667, 0.6667, 0.1214], ["N", 0.3333, 1.0, 0.1214], ["N", 0.1667, 0.1667, 0.1214], ["N", 0.3333, 0.5, 0.1214], ["N", 0.5, 0.8333, 0.1214], ["N", 0.5, 0.3333, 0.1214], ["N", 0.6667, 0.6667, 0.1214], ["N", 0.8333, 1.0, 0.1214], ["N", 0.6667, 0.1667, 0.1214], ["N", 0.8333, 0.5, 0.1214], ["N", 0.0, 0.8333, 0.1214], ["N", 1.0, 0.3333, 0.1214], ["Ga", 0.1667, 0.6667, 0.1621], ["Ga", 0.3333, 1.0, 0.1621], ["Ga", 0.1667, 0.1667, 0.1621], ["Ga", 0.3333, 0.5, 0.1621], ["Ga", 0.5, 0.8333, 0.1621], ["Ga", 0.5, 0.3333, 0.1621], ["Ga", 0.6667, 0.6667, 0.1621], ["Ga", 0.8333, 1.0, 0.1621], ["Ga", 0.6667, 0.1667, 0.1621], ["Ga", 0.8333, 0.5, 0.1621], ["Ga", 0.0, 0.8333, 0.1621], ["Ga", 1.0, 0.3333, 0.1621], ["N", 0.0, 0.5, 0.1754], ["N", 0.1667, 0.8333, 0.1754], ["N", 0.0, 0.0, 0.1754], ["N", 0.1667, 0.3333, 0.1754], ["N", 0.3333, 0.6667, 0.1754], ["N", 0.3333, 0.1667, 0.1754], ["N", 0.5, 0.5, 0.1754], ["N", 0.6667, 0.8333, 0.1754], ["N", 0.5, 0.0, 0.1754], ["N", 0.6667, 0.3333, 0.1754], ["N", 0.8333, 0.6667, 0.1754], ["N", 0.8333, 0.1667, 0.1754], ["Ga", 0.0, 0.5, 0.2162], ["Ga", 0.1667, 0.8333, 0.2162], ["Ga", 0.0, 0.0, 0.2162], ["Ga", 0.1667, 0.3333, 0.2162], ["Ga", 0.3333, 0.6667, 0.2162], ["Ga", 0.3333, 0.1667, 0.2162], ["Ga", 0.5, 0.5, 0.2162], ["Ga", 0.6667, 0.8333, 0.2162], ["Ga", 0.5, 0.0, 0.2162], ["Ga", 0.6667, 0.3333, 0.2162], ["Ga", 0.8333, 0.6667, 0.2162], ["Ga", 0.8333, 0.1667, 0.2162], ["N", 0.1667, 0.6667, 0.2295], ["N", 0.3333, 1.0, 0.2295], ["N", 0.1667, 0.1667, 0.2295], ["N", 0.3333, 0.5, 0.2295], ["N", 0.5, 0.8333, 0.2295], ["N", 0.5, 0.3333, 0.2295], ["N", 0.6667, 0.6667, 0.2295], ["N", 0.8333, 1.0, 0.2295], ["N", 0.6667, 0.1667, 0.2295], ["N", 0.8333, 0.5, 0.2295], ["N", 0.0, 0.8333, 0.2295], ["N", 1.0, 0.3333, 0.2295], ["H", 0.3333, 1.0, 0.2507], ["H", 0.1667, 0.1667, 0.2507], ["H", 0.3333, 0.5, 0.2507], ["H", 0.5, 0.8333, 0.2507], ["H", 0.6667, 0.6667, 0.2507], ["H", 0.6667, 0.1667, 0.2507], ["H", 0.8333, 0.5, 0.2507], ["H", 0.0, 0.8333, 0.2507], ["H", 1.0, 0.3333, 0.2507], ["Al", 0.6201, 0.0591, 0.7888], ["Al", 0.111, 0.9243, 0.7546], ["O", 0.0169, 0.4414, 0.8999], ["O", 0.8171, 0.4448, 0.86], ["Al", 0.9113, 0.3695, 0.7766], ["Al", 0.9421, 0.8648, 0.7042], ["O", 0.1901, 0.4249, 0.7129], ["O", 0.3478, 0.4232, 0.7591], ["O", 0.9071, 0.5352, 0.7651], ["Al", 0.0964, 0.4791, 0.6911], ["O", 0.1358, 0.142, 0.8642], ["Ca", 0.1797, 0.4575, 0.8095], ["O", 0.3484, 0.8447, 0.6581], ["O", 0.593, 0.5435, 0.8658], ["O", 0.5818, 0.1427, 0.6696], ["O", 0.5878, 0.889, 0.7969], ["Al", 0.5847, 0.3953, 0.8858], ["Al", 0.8957, 0.5772, 0.6816], ["Ca", 0.0181, 0.1761, 0.7038], ["O", 0.7517, 0.2099, 0.7727], ["O", 0.6175, 0.282, 0.6197], ["O", 0.3407, 0.7008, 0.6193], ["O", 0.5033, 0.836, 0.8591], ["Al", 0.9521, 0.4987, 0.8361], ["Al", 0.2683, 0.2916, 0.8842], ["O", 0.5582, 0.0008, 0.6193], ["Al", 0.3256, 0.801, 0.77], ["Al", 0.4601, 0.8666, 0.9404], ["O", 0.5443, 0.955, 0.7157], ["O", 0.8499, 0.1388, 0.9607], ["O", 0.3098, 0.7862, 0.8064], ["O", 0.1496, 0.8076, 0.6197], ["O", 0.7192, 0.8403, 0.9654], ["Al", 0.2114, 0.0469, 0.6921], ["Al", 0.6605, 0.165, 0.6374], ["Ca", 0.5552, 0.6712, 0.7689], ["Ca", 0.1457, 0.8268, 0.8295], ["O", 0.3149, 0.1457, 0.9593], ["O", 0.1897, 0.1811, 0.6734], ["Ca", 0.5063, 0.1622, 0.9341], ["O", 0.5221, 0.5451, 0.9619], ["Al", 0.003, 0.3412, 0.6379], ["Al", 0.3997, 0.1086, 0.7907], ["Ca", 0.6496, 0.409, 0.7545], ["Al", 0.6524, 0.8832, 0.7025], ["O", 0.3306, 0.9404, 0.8605], ["O", 0.1862, 0.2491, 0.802], ["O", 0.1034, 0.0233, 0.7222], ["O", 0.2869, 0.4637, 0.8777], ["Al", 0.2388, 0.4847, 0.747], ["O", 0.0776, 0.4136, 0.7642], ["O", 0.0281, 0.6681, 0.6582], ["Al", 0.0192, 0.177, 0.9433], ["Al", 0.4412, 0.1005, 0.8456], ["O", 0.9849, 0.3181, 0.674], ["O", 0.1473, 0.2163, 0.9135], ["Al", 0.3087, 0.2704, 0.7761], ["Ca", 0.6482, 0.443, 0.8264], ["O", 0.9085, 0.8831, 0.8755], ["O", 0.4519, 0.0013, 0.766], ["O", 0.7197, 0.4153, 0.9126], ["Al", 0.4586, 0.79, 0.8236], ["O", 0.0772, 0.9407, 0.9149], ["O", 0.3417, 0.662, 0.7575], ["O", 0.1431, 0.3265, 0.9623], ["O", 0.8006, 0.6277, 0.9636], ["O", 0.0302, 0.0353, 0.9628], ["Al", 0.4802, 0.0595, 0.7296], ["Al", 0.6565, 0.6604, 0.6362], ["O", 0.7599, 0.4166, 0.6749], ["O", 0.617, 0.7824, 0.6208], ["O", 0.5396, 0.0103, 0.9632], ["O", 0.3428, 0.7155, 0.9594], ["Al", 0.1944, 0.6861, 0.6427], ["O", 0.9306, 0.6293, 0.8205], ["O", 0.4228, 0.3235, 0.9035], ["Al", 0.6844, 0.68, 0.9499], ["O", 0.9418, 0.3803, 0.8118], ["O", 0.0532, 0.501, 0.6209], ["O", 0.6029, 0.8776, 0.9215], ["O", 0.546, 0.2558, 0.8625], ["O", 0.2626, 0.0896, 0.7666], ["Ca", 0.34, 0.3628, 0.9429], ["O", 0.6111, 0.7287, 0.7216], ["Al", 0.2233, 0.1866, 0.8318], ["O", 0.1209, 0.2834, 0.6235], ["O", 0.1252, 0.5637, 0.8474], ["Ca", 0.6797, 0.8137, 0.8826], ["Al", 0.4294, 0.5152, 0.8527], ["Al", 0.4915, 0.8327, 0.6378], ["Al", 0.6, 0.3195, 0.6919], ["Al", 0.4703, 0.9662, 0.6809], ["O", 0.5433, 0.4913, 0.62], ["O", 0.9522, 0.4958, 0.9605], ["O", 0.8929, 0.0507, 0.9164], ["O", 0.1858, 0.7973, 0.7516], ["O", 0.6508, 0.3276, 0.9642], ["O", 0.476, 0.2939, 0.7876], ["O", 0.834, 0.7097, 0.6248], ["O", 0.4681, 0.3167, 0.6698], ["Al", 0.0234, 0.655, 0.739], ["Al", 0.0198, 0.8143, 0.6412], ["O", 0.3486, 0.0159, 0.7028], ["O", 0.9641, 0.654, 0.9042], ["O", 0.8394, 0.9529, 0.7027], ["O", 0.4086, 0.9471, 0.9148], ["O", 0.2743, 0.6913, 0.8968], ["Al", 0.8884, 0.6723, 0.7885], ["Al", 0.4975, 0.3237, 0.635], ["O", 0.0231, 0.8478, 0.7866], ["O", 0.5754, 0.6226, 0.6683], ["O", 0.5852, 0.2336, 0.7247], ["O", 0.0654, 0.9084, 0.6745], ["Al", 0.1707, 0.5332, 0.8807], ["Al", 0.1517, 0.992, 0.9482], ["Al", 0.1635, 0.1558, 0.6371], ["O", 0.2954, 0.08, 0.8226], ["O", 0.5314, 0.104, 0.8141], ["Al", 0.3863, 0.8558, 0.8832], ["O", 0.7068, 0.5968, 0.7861], ["O", 0.426, 0.6117, 0.8238], ["O", 0.9624, 0.7744, 0.7343], ["O", 0.3285, 0.2053, 0.6205], ["Al", 0.8844, 0.4795, 0.8933], ["O", 0.3615, 0.3374, 0.8462], ["O", 0.7481, 0.7174, 0.9164], ["Al", 0.7898, 0.4726, 0.9491], ["Al", 0.92, 0.7827, 0.9032], ["Ca", 0.3509, 0.4488, 0.6769], ["O", 0.5907, 0.895, 0.6693], ["Al", 0.653, 0.6244, 0.7002], ["O", 0.153, 0.8471, 0.9619], ["Al", 0.024, 0.0449, 0.8937], ["Ca", 0.1356, 0.6636, 0.9348], ["O", 0.2174, 0.5654, 0.6655], ["O", 0.8327, 0.215, 0.6235], ["Al", 0.7541, 0.9786, 0.9412], ["O", 0.5982, 0.4639, 0.7144], ["O", 0.829, 0.6931, 0.6892], ["O", 0.0429, 0.9898, 0.6232], ["O", 0.0091, 0.5589, 0.7088]]}, "definitions": "The barrier for holes is the channel's valence edge less the insulator's, and that for electrons is the insulator's conduction edge less the channel's. By our own rule, the glass's valence edge passes over one filled level for every 20 anions, which in oxides usually puts it 0.2 to 0.7 eV under the highest, and with nitrogen can put it further. Its conduction edge passes over up to as many empty levels that are spread over fewer than ten atoms.", "run_times": ["r²SCAN and HSE06 on the channel's crystal (4 atoms): 11 s on 16 vCPUs (Intel Xeon).", "melt, quench and vibrations of the glass with PET-MAD, 6 runs (120 atoms): 2,624 to 3,227 s each on 4 vCPUs (AMD EPYC).", "r²SCAN relaxation of the glass in the DFT code, 6 runs (120 atoms): 98 to 275 s each on 16 vCPUs (AMD EPYC).", "levels of the glass in the DFT code, once with HSE06 and twice with dielectric-dependent PBE0, 6 runs (120 atoms): 168 to 495 s each on 16 vCPUs (AMD EPYC, Intel Xeon).", "melt and quench of the insulator on the channel with PET-MAD, 10 runs (309 atoms): 784 to 3,010 s each on 16 vCPUs (AMD EPYC, Intel Xeon).", "r²SCAN relaxation of the stack in the DFT code, 10 runs (399 atoms): 341 to 1,289 s each on 16 vCPUs (AMD EPYC, Intel Xeon)."]}